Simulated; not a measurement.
{"formula": "La2NiAgC", "space_group": "P4/mmm", "property": "relaxed structure and formation energy", "method": {"name": "r²SCAN", "program": "dft", "known_error": "On alloys and other crystals with few anions or none in our tests, it missed measured formation enthalpies by 0.05 eV per atom and volumes by 1.5% on average. Its competing phases and elements may have used any of our builds. Put on one zero, their energies agreed within 0.13 meV per atom in nine of ten, but about one magnetic run in fifty ended in another state."}, "notes": ["A learned potential took the relaxation's first steps, and DFT finished it. No distortion of lower symmetry was looked for, except any that an order of spins or orbitals brings, so the crystal may be unstable against one.", "The hull is built from a list of measured and predicted phases of these elements, in the same method. Most of those were relaxed by a learned potential and then loosely by DFT, which in a few left the potential's cell as it was.", "In our tests the cohesive energies of 22 transition metals missed by 0.4 eV per atom on average, and a compound carries its elements' errors in proportion.", "The states at the Fermi level are averaged over about 0.1 eV.", "Our list of phases has no other structure of this formula, so none was compared."], "values": {"formation_energy_eV_per_atom": -0.282, "energy_above_hull_meV_per_atom": 22, "cohesive_energy_eV_per_atom": 4.88, "band_gap_eV": 0.0, "states_at_fermi_level_per_eV_per_atom": 0.82, "unenhanced_sommerfeld_coefficient_mJ_per_K2_per_mol_of_atoms": 1.94, "density_g_per_cm3": 7.09, "volume_Å3_per_atom": 21.38, "magnetic_order": "none", "dimensions_of_bonding": 3, "is_polar": false, "nearest_neighbours_Å": {"Ni–C": 1.82, "La–C": 2.71, "La–Ag": 3.26}, "neighbours": {"La": "2 C at 2.71 Å (180° apart), 4 Ni at 3.26 Å, 4 Ag at 3.26 Å and 6 La (2 at 3.65 and 4 at 3.83 Å)", "Ni": "2 C at 1.82 Å (180° apart) and 8 La at 3.26 Å", "Ag": "8 La at 3.26 Å and 2 Ag at 3.65 Å", "C": "2 Ni at 1.82 Å (180° apart) and 4 La at 2.71 Å [CNi₂La₄ octahedron]"}, "shortest_distances_of_other_pairs_Å": {"Ni–Ni": 3.65, "Ni–Ag": 3.83}, "lowest_mixture_of_other_formulas": [{"formula": "La4Ni2Ag3", "space_group": "P2/m", "share_of_atoms": 0.5, "formation_energy_eV_per_atom": -0.289, "structure_is_by_analogy": true}, {"formula": "La4C7", "space_group": "P2_1/c", "share_of_atoms": 0.244, "formation_energy_eV_per_atom": -0.325, "structure_is_by_analogy": true}, {"formula": "La2Ni2Ag", "space_group": "Cmmm", "share_of_atoms": 0.167, "formation_energy_eV_per_atom": -0.296, "structure_is_from": "Alexandria"}, {"formula": "LaNiC2", "space_group": "Amm2", "share_of_atoms": 0.089, "formation_energy_eV_per_atom": -0.342, "structure_is_from": "the Materials Project"}], "energy_above_that_mixture_meV_per_atom": 22}, "structure": {"cell": {"a": 5.412, "c": 3.65}, "sites": [["La", "2e", 0, 0.5, 0.5], ["Ni", "1a", 0, 0, 0], ["Ag", "1c", 0.5, 0.5, 0], ["C", "1b", 0, 0, 0.5]], "relaxed_in": "r²SCAN", "before_relaxation": {"source": "a calculated one from the Alexandria database", "space_group": "P4/mmm", "cell": {"a": 5.399, "c": 3.692}, "sites": [["La", "2e", 0, 0.5, 0.5], ["Ni", "1a", 0, 0, 0], ["Ag", "1c", 0.5, 0.5, 0], ["C", "1b", 0, 0, 0.5]]}}, "notes_on_the_results": {"notes": ["The formation energy is relative to double hcp La, ferromagnetic fcc Ni, fcc Ag and graphite.", "No lower state came from starting with parallel or opposed spins."]}, "run_times": {"relaxation_and_ground_state": ["The learned potential PET-OMat, first guess at the structure, which DFT may not use (5 atoms): 8 s on 4 vCPUs (Intel Xeon).", "r²SCAN single point, 12 runs: from 7 s (5 atoms, 300 k-points, light settings) to 38 s (10 atoms, 160 k-points, spin-polarised, light settings) on 4 vCPUs (AMD EPYC), summing to 3.1 min.", "r²SCAN relaxation, 2 runs (5 atoms): 13 s (350 k-points, 5 steps) and 19 s (800 k-points, 4 steps) on 4 vCPUs (AMD EPYC).", "r²SCAN single point with band energies (5 atoms, 400 k-points, bands at 213 k-points): 10 s on 4 vCPUs (AMD EPYC).", "Together these used 16 vCPU-minutes."]}}